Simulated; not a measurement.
{"formula": "Cs3RbPo2", "space_group": "P-4m2", "property": "refractive index and optical absorption", "method": {"name": "r²SCAN+rVV10 by independent particles, moved to HSE06's gap, without excitons, local fields, phonons or spin–orbit coupling", "program": "dft", "known_error": "In our tests on 54 crystals with direct gaps over 1.2 eV, it missed the refractive index measured below the gap by 3% on average, while Abbe numbers were about a quarter too high, and absorption near the edge was often only half the measured."}, "notes": ["If p, d or f levels of Po form a band edge, spin–orbit coupling mixes them, which can brighten a weak or forbidden transition, though not one that parity forbids.", "The onsets share the error of HSE06's gap. We have no test against measurement on compounds of Po or At, and in our tests on 56 of Tl, Pb or Bi, HSE06 without spin–orbit coupling missed the measured gap by 0.5 eV on average, and was usually too wide.", "The remaining notes are on the crystal's structure and ground state.", "Nearly all the compounds of Po from which the hull is built are copies of like elements' compounds, so a missing competing phase is likelier than usual.", "Without spin–orbit coupling, the gap in r²SCAN+rVV10 of a compound of Pb, Bi or Po can be far wider than the real one, as it is in PbTe and Bi₂Te₃.", "With spin–orbit coupling a gap in r²SCAN+rVV10 is usually too narrow, so it needn't be nearer the real one than the gap without."], "caution": "Some of these results are doubtful; see the notes after them.", "structure": {"cell": {"a": 6.33, "c": 8.949}, "sites": [["Cs", "1a", 0, 0, 0], ["Cs", "1b", 0.5, 0.5, 0], ["Cs", "1c", 0.5, 0.5, 0.5], ["Rb", "1d", 0, 0, 0.5], ["Po", "2g", 0, 0.5, 0.2563]], "relaxed_in": "r²SCAN+rVV10", "starting_structure": "a guess, made by putting other elements into another crystal's structure, with its cell estimated from like compounds, by learned potentials and a fit to DFT's volumes"}, "values": {"refractive_index_at_long_wavelengths": 1.97, "electronic_permittivity": 3.89, "refractive_index_at_589_nm": 2.15, "refractive_index_at_589_nm_by_polarisation": {"across c": 2.15, "along c": 2.16}, "birefringence_at_long_wavelengths": 0.001, "birefringence_at_589_nm": 0.001, "abbe_number": null, "onset_of_direct_absorption_at_1_per_μm_eV": 2.55, "onset_above_band_gap_eV": 0.45, "onset_of_direct_absorption_at_10_per_μm_eV": 3.14, "direct_absorption_at_589_nm_per_μm": 0, "efficiency_of_an_ideal_solar_cell_0.5_μm_thick_by_direct_absorption_percent": 9.3}, "ground_state": {"method": "r²SCAN+rVV10", "program": "dft", "energy_above_hull_meV_per_atom": 36, "magnetic_order": "none"}, "notes_on_the_results": {"notes": ["Every transition is moved up by 0.44 eV, which makes the least direct gap 2.16 eV, as in HSE06. The band gap in HSE06 is 2.09 eV, and without phonons nothing is absorbed between the two.", "The transition across r²SCAN+rVV10's least direct gap, at Γ, is forbidden or nearly so: its Kane energy 2|p|²/m is under 0.01 eV. The first transition at that point whose mean Kane energy is 1 eV or more lies 0.38 eV higher.", "Direct absorption that is under 1 per μm, but can still matter in a thick piece, begins at the least direct gap of 2.16 eV.", "Up to 9 eV, the mean ε₂, smoothed by 0.1 eV, has peaks of 5.9 at 3.7 eV, 8.0 at 4.7 eV and 3.9 at 6.9 eV.", "The mean index rises by 0.3007 from 656 to 486 nm, for an Abbe number of 3.8, which doesn't count, since the crystal absorbs at or near those wavelengths.", "Sunlight (AM1.5G) offers 12.6 mA/cm² above the band gap of 2.09 eV, of which a film 500 nm thick on a mirror, with no reflection at its front, absorbs 5.7 by direct transitions. With only the radiative loss of a perfect absorber with that gap, a film's efficiency would be 9.3%.", "Spin–orbit coupling, which is left out, narrows the least direct gap by 0.59 eV, and may move the onsets by as much. The absorption at 589 nm could then be much stronger. A solar cell's efficiency could be far from this one."]}, "run_times": {"this_property": ["HSE06 single point with band energies (6 atoms, 32 k-points, bands at 1 k-point): 27 s on 16 vCPUs (Intel Xeon).", "r²SCAN+rVV10 single point with independent-particle optics, 2 runs (6 atoms, 64 k-points): 28 s (1 k-point for the optics, 17 empty bands) and 3.6 min (58 empty bands, k·p interpolation between the k-points) on 4 vCPUs (Intel Xeon).", "Together these used 23 vCPU-minutes."]}}